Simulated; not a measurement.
{"step": "Si–H + H in a bond of the channel → bare Si + H₂, in a cell of charge +1", "site": "a dangling bond on Si, backed by two Si and one Ge", "place": "0.8 Å into the Si₀.₅Ge₀.₅ from interface 2, strained Si₀.₅Ge₀.₅(001) under SiO₂", "stack": "SiO₂ on strained Si₀.₅Ge₀.₅(001)", "series": ["H that takes the H off one passivated site (at H110, a dangling bond on Si, backed by two Si and one Ge) in a stack of SiO₂ on strained Si₀.₅Ge₀.₅(001), by that H", "the step X–H + H in a bond of the channel → bare X + H₂, in a cell of charge +1 (X is the site's own atom), at the dangling bonds in a stack of SiO₂ on strained Si₀.₅Ge₀.₅(001)", "X–H + H in a bond of the channel → bare X + H₂, in a cell of charge +1 (X is the site's own atom), at the dangling bond that H110 leaves in a stack of SiO₂ on Si(001) (model 3), and in stacks of the same bonding, by the channel's share of Ge"], "model": "The clean cell has 208 atoms and is 10.9 × 10.9 Å in the plane. It repeats 18 Å of Si₀.₅Ge₀.₅ and 12 Å of amorphous SiO₂, with no vacuum. In the plane the Si₀.₅Ge₀.₅ has r²SCAN's lattice constant of Si (a = 5.444 Å). The alloy is ordered, but its atoms that bond to the film's anions are all Si, and so are those that bear H. Its band edges are those of a 16-atom cell, which in r²SCAN lay within 0.06 eV (about 10% of the gap) of the mean of six random 64-atom ones. The film is one small, fully bonded network of about 2.2 g/cm³, which stands in for the glass. The channel's atoms with one, two and three bonds to O number 2, 5 and 2 at interface 1, and 2, 5 and 0 at interface 2. The cell has the bonds of a model of SiO₂ on Si(001). That is one of 48 networks that were annealed by switching bonds under a model of springs, with six H atoms on chosen sorts of site. The learned potential PET-MAD relaxed the lowest, and r²SCAN chose among eight for a low energy, a clean gap, a small field in the channel and a usual density. The cell was aged until 47 anneals and pushes with PET-MAD proposed nothing that r²SCAN put 0.01 eV lower. r²SCAN then relaxed its atoms and its period. A real interface has many local structures, and this is only one. The disorder of so small a cell leaves a built-in field of about 0.5 V/nm in the film, in HSE06, which shifts its levels with depth.", "method": "Plane-wave PAW DFT in our DFT code, with waves that fade out about a cutoff of 510 eV and end at 561, the one k-point (¼, ¼, ¼) and 0.01 eV of Gaussian smearing. A model of springs sketched routes for this step, with its possible partners and the sides from which they meet. A learned potential followed those, and proposed 4 routes. The meta-GGA r²SCAN took a single point at each one's top, and relaxed the ends of each, with all atoms free in a fixed lattice. It ran a climbing-image nudged elastic band of five inner images on 3 of them, and the one with about the lowest top is given, with a preference for the named bonds and for low ends. The screened hybrid HSE06 then relaxed that route's ends and band again. The values in the double range-separated hybrid HISS are single points on HSE06's structures. A charge's periodic images are removed by this study's own solution of Komsa and Pasquarello's model for layered dielectrics. A band edge is the bulk's in the same functional, lined up by the potential in its layer. Every functional's start, top and end were solved with a search for lower electronic states. This is one step at one site of one model, and another mechanism can be lower. The energies have no vibrations, tunnelling or temperature.", "known_errors": "Against 10 measured activation energies of H₂'s reaction with dangling bonds and of the H's loss, with zero-point terms, HSE06 was 0.35 eV off on average (16% of their size). That missed our marks, but beat predicting no change between like cases. The others' mean misses were: HISS 0.36 eV (17%), r²SCAN 0.39 eV (18%). At the Si and Ge of a channel, its barriers counted from H₂ in the gas were on average 0.33 eV too low (21%), and its energies to free an H atom 0.48 eV too high (18%). Some of the measured barriers count from H₂ dissolved in the oxide, which could move that first error by 0.1 eV (6%) either way. Those are all in Si, SiGe, SiC or SiO₂, and no other material's, passivant's or step's energy was checked. This stack's HSE06 barrier for electrons from Si₀.₅Ge₀.₅ into amorphous SiO₂, as a mean over its interfaces, is 0.70 eV (23%) under one laboratory's measurement. In 162 cases drawn at random, a wider search from another seed found a top over 0.1 eV lower in r²SCAN for 11, by up to 1.05 eV (65% of its barrier). In 124 cases, VASP's r²SCAN barrier on the same structures differed by 0.01 eV on average (0.9%). A site alone was relaxed once from the clean stack's structure, with no search for lower forms. ", "notes": ["In HSE06 the end's H₂ is stretched, so it is bound to the site and not free.", "In r²SCAN another route's start, with the reactants placed otherwise, lies 0.50 eV under this one's, so the barrier from there is that much higher."], "conventions": "The reaction energy is the end's less the start's. Each is this route's own local minimum, with the reactants or the products side by side, and their lowest form can lie well under it. Atoms keep their numbers in the clean stack, but for added ones and the site's own H, which follow those, and z runs across the layers. Each near atom is given in one periodic image, so a bond may cross the cell's edge. An IAO charge is an atom's charge in our DFT code's intrinsic atomic orbitals. This thin cell's gap is wider than the bulk's, so it can hold a carrier on atoms that it would leave in a thick layer.", "bonds_in_HSE06": {"broken": ["Si7–H209", "Si7–H210", "Ge15–H210"], "formed": ["Si7–Ge15", "H209–H210"]}, "barrier_eV": {"HSE06": 0.81, "HISS": 0.95, "r²SCAN": 0.8}, "reverse_barrier_eV": {"HSE06": 0.35, "HISS": 0.4, "r²SCAN": 0.42}, "reaction_energy_eV": {"HSE06": 0.46, "HISS": 0.54, "r²SCAN": 0.38}, "eV over the neutral dangling bond alone, H₂ in the gas and a hole at the valence edge of Si₀.₅Ge₀.₅": {"start": {"HSE06": 0.11, "HISS": -0.1, "r²SCAN": 0.33}, "top": {"HSE06": 0.92, "HISS": 0.85, "r²SCAN": 1.13}, "end": {"HSE06": 0.57, "HISS": 0.44, "r²SCAN": 0.71}}, "agreement_of_the_functionals": {"spread_of_the_barrier": "0.15 eV, or 19% of HSE06's barrier", "all_give_the_reaction_energy_one_sign": true}, "paths": {"HSE06": {"distance_along_it_angstrom": [0.0, 0.6, 0.71, 1.13, 1.6, 2.45, 2.67], "uncorrected_energy_eV": [0.0, 0.26, 0.38, 0.79, 0.53, 0.44, 0.43], "lengths_angstrom": {"Si4–H210": [2.99, 2.86, 2.87, 3.05, 3.28, 3.56, 3.6], "Si7–Ge15": [3.01, 2.7, 2.65, 2.52, 2.4, 2.38, 2.38], "Si7–H209": [1.48, 1.48, 1.48, 1.58, 1.8, 2.04, 1.96], "Si7–H210": [1.58, 1.62, 1.62, 1.61, 1.76, 2.01, 1.93], "Ge15–H210": [1.74, 1.75, 1.79, 2.1, 2.56, 3.03, 3.0], "H209–H210": [2.22, 1.74, 1.62, 1.11, 0.81, 0.77, 0.78]}}, "r²SCAN": {"distance_along_it_angstrom": [0.0, 0.65, 1.2, 2.02, 2.39, 2.87, 3.36], "uncorrected_energy_eV": [0.0, 0.27, 0.79, 0.49, 0.46, 0.43, 0.42], "lengths_angstrom": {"Si4–H210": [3.0, 2.84, 3.05, 3.45, 3.51, 3.53, 3.66], "Si7–Ge15": [3.05, 2.7, 2.52, 2.39, 2.38, 2.37, 2.37], "Si7–H209": [1.48, 1.48, 1.58, 1.91, 2.09, 2.35, 2.58], "Si7–H210": [1.58, 1.63, 1.61, 1.88, 2.05, 2.39, 2.6], "Ge15–H210": [1.74, 1.76, 2.14, 2.85, 3.03, 3.26, 3.47], "H209–H210": [2.24, 1.77, 1.11, 0.79, 0.77, 0.76, 0.75]}}}, "hydrogen's_vibrations_in_r²SCAN": {"moving_atoms_with_all_others_held": ["H209", "H210"], "harmonic_modes_per_cm": {"start": [370, 524, 626, 972, 1751, 2237], "top": ["1002i", 450, 507, 797, 1722, 1874], "end": [172, 196, 331, 374, 418, 4319]}, "zero_point_energy_to_add_eV": {"barrier": {"H": -0.07, "D": -0.05}, "reverse_barrier": {"H": -0.029, "D": -0.02}, "reaction_energy": {"H": -0.042, "D": -0.029}}}, "rates": {"about": "Estimates as (kT/h) exp(−barrier/kT), with any zero-point term above, and with no entropy or tunnelling. They are for atoms that already lie as at that end, so the supply of a reactant isn't in them. A barrier under 0.15 eV has none, nor has a path with no top between its ends, or an end that is held or that lies over a dip. The isotope ratio is from the harmonic partition functions of the modes above. An error of 0.1 eV is a factor of 18 at 125 °C, and of 6 at 400 °C.", "forward at 125 °C": {"log10_per_second": {"HSE06": 3.6, "HISS": 1.8, "r²SCAN": 3.7}, "spread_in_decades": 1.9, "rate_over_that_with_D_for_every_moving_H": 2.0}, "forward at 400 °C": {"log10_per_second": {"HSE06": 7.6, "HISS": 6.6, "r²SCAN": 7.7}, "spread_in_decades": 1.1, "rate_over_that_with_D_for_every_moving_H": 1.7}, "reverse at 125 °C": {"log10_per_second": {"HSE06": 8.9, "HISS": 8.2, "r²SCAN": 8.0}, "spread_in_decades": 0.9, "rate_over_that_with_D_for_every_moving_H": 2.5}, "reverse at 400 °C": {"log10_per_second": {"HSE06": 10.7, "HISS": 10.4, "r²SCAN": 10.2}, "spread_in_decades": 0.5, "rate_over_that_with_D_for_every_moving_H": 2.2}}, "electrons_in_HSE06": {"gap of Si₀.₅Ge₀.₅, eV": 0.74, "start": {"iao_charges": {"H209": -0.04, "H210": -0.07, "Si7": 0.27, "Si4": 1.13, "Ge15": 0.07}, "localised orbitals over the valence edge of Si₀.₅Ge₀.₅": [{"eV": 0.63, "spin": "both", "filling": 0.0, "largest_shares": {"Ge15": 0.16, "Si7": 0.09, "H210": 0.07, "Si4": 0.04}}]}, "top": {"iao_charges": {"H209": 0.04, "H210": 0.13, "Si7": 0.15, "Si4": 1.11, "Ge15": -0.13}}, "end": {"iao_charges": {"H209": 0.11, "H210": 0.08, "Si7": 0.22, "Si4": 1.11, "Ge15": -0.17}, "localised orbitals over the valence edge of Si₀.₅Ge₀.₅": [{"eV": 0.51, "spin": "both", "filling": 0.0, "largest_shares": {"Si7": 0.23, "Si8": 0.05, "Ge27": 0.05, "Ge24": 0.04}}]}}, "ends_in_HSE06": {"start": [{"atom": "H209", "bonds_angstrom": {"Si7": 1.476}}, {"atom": "H210", "bonds_angstrom": {"Si7": 1.58, "Ge15": 1.742}, "bond_angles_degrees": [130.3]}, {"atom": "Si7", "bonds_angstrom": {"H209": 1.476, "H210": 1.58, "Si16": 2.356, "Si8": 2.383}, "bond_angles_degrees": [93.1, 106.0, 109.2, 114.1, 116.1, 116.2]}, {"atom": "Si4", "bonds_angstrom": {"O161": 1.624, "O205": 1.641, "Si10": 2.345, "Ge15": 2.409}, "bond_angles_degrees": [101.0, 105.7, 110.5, 112.1, 112.9, 114.0]}, {"atom": "Ge15", "bonds_angstrom": {"H210": 1.742, "Si23": 2.384, "Si4": 2.409, "Ge20": 2.425}, "bond_angles_degrees": [90.6, 106.0, 109.3, 109.4, 113.7, 125.1]}], "end": [{"atom": "H209", "bonds_angstrom": {"H210": 0.782}}, {"atom": "H210", "bonds_angstrom": {"H209": 0.782}}, {"atom": "Si7", "bonds_angstrom": {"Si16": 2.334, "Ge15": 2.384, "Si8": 2.412}, "bond_angles_degrees": [111.2, 114.1, 118.5]}, {"atom": "Si4", "bonds_angstrom": {"O161": 1.63, "O205": 1.646, "Si10": 2.357, "Ge15": 2.408}, "bond_angles_degrees": [106.3, 106.7, 109.6, 109.6, 111.6, 113.0]}, {"atom": "Ge15", "bonds_angstrom": {"Si7": 2.384, "Si23": 2.396, "Si4": 2.408, "Ge20": 2.446}, "bond_angles_degrees": [88.7, 101.1, 108.3, 118.7, 119.1, 121.2]}]}, "near_atoms_in_HSE06_angstrom": {"start": {"H210": [-0.09, 0.11, 0.66], "H209": [1.29, -0.56, -0.95], "Si7": [1.44, -0.23, 0.48], "Ge15": [-0.93, 0.87, 1.98], "O175": [-1.1, -2.26, -0.51], "Si4": [-2.48, 1.88, 0.44], "Si128": [-0.84, -2.2, -2.12], "O167": [-1.47, -0.81, -2.68], "O161": [-1.75, 2.56, -0.84], "O186": [0.74, -2.29, -2.39], "Si8": [2.88, 1.67, 0.57], "Si16": [2.01, -2.03, 1.9], "O205": [-3.48, 0.67, -0.04], "O170": [0.03, 2.5, -2.76], "O185": [3.06, 2.11, -1.02], "Ge20": [-2.19, -0.81, 3.2], "Si120": [-0.71, 3.47, -1.7], "Si23": [0.63, 2.06, 3.33], "Si14": [1.96, 3.35, 1.93], "O146": [3.32, -1.63, -2.52], "Si116": [2.11, -2.46, -3.23], "Si3": [-4.64, -0.42, 0.4], "O159": [1.07, 0.71, -4.53], "Ge24": [3.42, -0.71, 3.29], "Ge11": [4.71, 0.72, 1.8], "Si10": [-3.57, 3.41, 1.85], "Si28": [-3.48, 0.68, 4.6], "Si19": [-4.84, 2.05, 3.27]}, "top, those over 0.1 Å from the start": {"H210": [0.0, 0.0, 0.0], "H209": [0.82, -0.36, -0.66], "Si7": [1.38, -0.15, 0.8], "Ge15": [-0.74, 0.75, 1.82]}, "end, those over 0.1 Å from the start": {"H210": [0.48, 0.05, -0.83], "H209": [1.13, -0.33, -1.03], "Si7": [1.3, -0.1, 0.91], "Ge15": [-0.73, 0.74, 1.83], "Si4": [-2.38, 1.81, 0.45]}}, "other_routes_in_r²SCAN": ["Its top lies 0.08 eV over the given one's.", "Its top lies 0.19 eV over the given one's."], "run_times": ["r²SCAN relaxation in our DFT code (208 atoms): 57 s on 16 vCPUs (AMD EPYC).", "r²SCAN single point with a search for lower states in our DFT code, 5 runs (207 to 209 atoms): 108 to 373 s each on 16 vCPUs (AMD EPYC).", "sketches of the reaction's routes from a model of springs: 5 s on 2 vCPUs (AMD EPYC).", "searches for saddles and their ends with a learned potential, and not DFT (209 atoms): 36 s on one shared H100.", "r²SCAN single point in our DFT code, 4 runs (209 atoms): 39 to 112 s each on 16 vCPUs (AMD EPYC, AMD EPYC 9R45, Intel Xeon).", "r²SCAN relaxation of a reaction's end in our DFT code, 9 runs (207 to 209 atoms): 60 to 333 s each on 16 vCPUs (AMD EPYC, AMD EPYC 9755, Intel Xeon).", "r²SCAN elastic band in our DFT code, 3 runs (209 atoms): 873 to 968 s each on 16 vCPUs (AMD EPYC, Intel Xeon).", "HSE06 relaxation in our DFT code (208 atoms): 292 s on 16 vCPUs (AMD EPYC).", "HSE06 single point with a search for lower states in our DFT code, 2 runs (207 to 208 atoms): 30 to 31 s each on one H200.", "HSE06 relaxation of a reaction's end in our DFT code, 2 runs (209 atoms): 312 to 546 s each on 16 vCPUs (AMD EPYC).", "HSE06 elastic band in our DFT code (209 atoms): 1,415 s on 32 vCPUs (AMD EPYC).", "HSE06 single point with a search for lower states in our DFT code, 3 runs (209 atoms): 477 to 590 s each on 32 vCPUs (AMD EPYC).", "HSE06 relaxation of a reaction's end in our DFT code (207 atoms): 20 s on one H200.", "HISS single point with a search for lower states in our DFT code, 3 runs (209 atoms): 482 to 614 s each on 32 vCPUs (AMD EPYC).", "HISS single point with a search for lower states in our DFT code (208 atoms): 64 s on one H100.", "HISS single point with a search for lower states in our DFT code (207 atoms): 46 s on one H200.", "r²SCAN displacements of hydrogen in our DFT code, 3 runs (209 atoms): 247 to 375 s each on 16 vCPUs (AMD EPYC)."]}